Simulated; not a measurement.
{"formula": "Ba3(BO3)As", "space_group": "P6_3/mmc", "property": "point defect", "of": {"defect": "O on As's site"}, "method": {"name": "r²SCAN supercell at one k-point, searched from several starting structures in PBEsol, relaxed in VASP, given its energies by single points in our DFT code, corrected for its size, and set against HSE06's band edges", "program": "VASP 6.6.1 for the supercells' structures, with our DFT code for their energies, our DFT code for the band edges and the permittivity, and pydefect 0.10.1 for the correction", "known_error": "This sort of defect wasn't checked systematically, but donors' levels deeper than 0.1 eV were 0.4 eV from measured ones on average, and anion vacancies' 0.6 eV; formation energies were 0.5 eV off for Schottky and Frenkel pairs, nearly all in halides, and a like calculation of neutral oxygen vacancies was 0.8 eV off. All those tests but the oxygen vacancies' had VASP's energies for the supercells, and not our DFT code's. The cells weren't relaxed again in our DFT code, which would usually change the energies only slightly. A capture's relaxation and emission peak are more sensitive to that."}, "notes": ["Charges from +1 to −1 were calculated, in a supercell of 48 atoms whose images lie 9.6 Å apart. There, at one mean-value k-point, away from Γ, VASP relaxed eleven defect structures with PBEsol, and then, with r²SCAN, the best at each charge that the defect held. A relaxation stops, often at its first step in the second functional, once it is predicted to gain under 4 meV more in the first or 8 meV in the second, and that gain is counted. One that runs out of steps may have up to 50 meV left. The size correction (after Kumagai and Oba) uses a static permittivity of 13.6 to 15.2 by axis.", "O₂ is taken as no richer than at 1000 K and 1 bar, and all else is at 0 K.", "The remaining notes are on the crystal's structure and ground state.", "The gap in r²SCAN is typically 20 to 30% too narrow, by our tests."], "caution": "Some of these results are doubtful; see the notes after them.", "values": {"host_band_gap_eV": 2.29, "stable_charges": [1, 0, -1], "transition_levels": [{"charges": "+1/0", "above_valence_band_eV": 1.25, "below_conduction_band_eV": 1.05}, {"charges": "0/-1", "above_valence_band_eV": 1.96, "below_conduction_band_eV": 0.33}], "formation_energy_with_fermi_level_at_valence_band_top_eV": {"+1": 0.46, "0": 1.71, "-1": 3.67}, "formation_energy_with_fermi_level_in_mid_gap_eV": 1.61, "growth_for_these_energies": {"favours_the_defect": "most", "chemical_potentials_from_elements_at_0_K_eV": {"O": -5.22, "As": -3.24}, "in_equilibrium_with": ["solid Ba₃(BO₃)₂ from our own calculations", "solid BaB₆ from the Materials Project", "solid BaO from the Materials Project"]}, "opposite_growth": {"chemical_potentials_from_elements_at_0_K_eV": {"O": -4.42, "As": -0.53}, "in_equilibrium_with": ["solid BaB₆ from the Materials Project", "solid Ba₃As₄ (structure by analogy)", "solid BaB₂O₄ from the Materials Project"], "adds_to_formation_energy_eV": 1.91}, "unpaired_electrons": {"+1": 0, "0": 1, "-1": 0}, "capture_of_a_carrier": {"charge_before": 0, "captures": "hole", "zero_phonon_line_eV": 1.25, "relaxation_energy_eV": 0.72, "mean_phonon_energy_meV": 29, "huang_rhys_factor": 24.6, "classical_barrier_to_nonradiative_capture_eV": 0.1, "emission_peak_if_radiative_eV": 0.53, "emission_width_at_300_K_eV": 0.48}}, "structure": {"cell": {"a": 5.534, "c": 13.914}, "sites": [["Ba", "2b", 0, 0, 0.25], ["Ba", "4f", "1/3", "2/3", 0.6021], ["B", "2c", "1/3", "2/3", 0.25], ["As", "2a", 0, 0, 0], ["O", "6h", 0.4782, 0.9564, 0.25]], "relaxed_in": "r²SCAN", "starting_structure": "a measured one from the Crystallography Open Database"}, "ground_state": {"method": "r²SCAN", "program": "our DFT code", "energy_above_hull_meV_per_atom": 0, "magnetic_order": "none"}, "notes_on_the_results": {"notes": ["Aligned by the mean electrostatic potential, HSE06's valence-band top lies 0.30 eV below r²SCAN's, and its conduction-band bottom 0.20 eV above r²SCAN's, whose gap is 1.80 eV with the supercell's settings. Unless it is said below, a deep level stays put while those edges move, so its depth changes by that edge's shift.", "The formation energies and levels are from single points in our DFT code with r²SCAN, at the same k-point, on the structures that VASP relaxed: the perfect cell's and the defect's at charges of +1, 0 and −1. The elements' energies are our DFT code's too, as the chemical potentials are. The structures, the spins, the orbitals that decide which states count and the relaxation that follows a capture are VASP's. So are r²SCAN's own gap and band edges above.", "At a charge of +1, it has 4 Ba at 2.72 to 2.92 Å, where As had 8 Ba at 3.49 Å (of which 4 Ba are now 4.44 to 4.53 Å away), and lies 1.2 Å off the site. At a charge of 0, with one unpaired electron and 72% of the atoms' spin on one O and three Ba, it has 4 Ba at 2.56 to 2.88 Å, where As had 8 Ba at 3.49 Å (of which 4 Ba are now 4.64 to 4.91 Å away), and lies 1.8 Å off the site. At a charge of −1, it has 4 Ba at 2.48 to 3.12 Å and 1 B at 2.87 Å, where As had 8 Ba at 3.49 Å (of which 4 Ba are now 4.04 to 5.32 Å away), and lies 2.3 Å off the site.", "At a charge of 0 the defect can capture a hole from the valence-band top, which frees 1.25 eV. The atoms then move, by 3.7 amu^½ Å in mass-weighted distance, and give 0.72 eV to phonons, so the emission peaks at 0.53 eV. Of that relaxation, 0.26 eV is the correction for the cell's size, mostly for the ions' polarisation beyond it. The motion and its forces are only those within the cell. By the forces that set off that motion, the phonons' mean energy is 29 meV, and so the Huang–Rhys factor is 25. That makes the band 0.34 eV wide at half its height in the cold, and 0.48 eV at 300 K. The two states' parabolas cross 0.10 eV up, which is the classical barrier to capture without light. Any error in HSE06's gap passes into these energies. Stiff modes rule the phonons' mean energy, so the Huang–Rhys factor is a lower bound. In our tests in GaN, this method's emission peaks were 0.15 to 0.9 eV too low.", "At a charge of −1 it has moved so far that it is really an interstitial beside a vacancy. Only the nearest neighbours are listed, so longer bonds may be left out."]}, "run_times": {"this_property": ["Our DFT code, r²SCAN single point, 5 runs: from 8 s (16 atoms, 32 k-points) to 42 s (48 atoms, 1 k-point, spin-polarised) on 4 vCPUs, summing to 1.8 min.", "Our DFT code, HSE06 single point with band energies (16 atoms, 32 k-points, bands at 1 k-point): 52 s on 16 vCPUs (AMD EPYC).", "Our DFT code, r²SCAN single point with band energies (16 atoms, 81 k-points, bands at 4 k-points): 14 s on 4 vCPUs (AMD EPYC).", "Our DFT code, r²SCAN DFPT Γ-point phonons, permittivity and Born charges with their ground state (16 atoms, 50 k-points, further k-points of its own for the field's response): 59 s on 16 vCPUs (AMD EPYC).", "pydefect, finite-size charge corrections, 12 runs: 2 to 3 s each on 4 vCPUs, summing to 27 s.", "Its runs, timed or not, include those on the perfect crystal, and any on an element, but not those behind its hull of competing phases."]}}